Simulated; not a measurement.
{"formula": "RbAs4O6I", "space_group": "P6/mmm", "property": "effective masses", "method": {"name": "r²SCAN+rVV10 without spin–orbit coupling or phonons, as the bare bands' conductivity masses, averaged over each edge's carriers at 300 K", "program": "The DFT code and BoltzTraP2 26.3.1", "known_error": "In our tests against HSE06 with spin–orbit coupling, r²SCAN's mean masses were 8% off for the electrons of 12 semiconductors and 13% off for the holes of nine, which were mostly too light."}, "notes": ["A carrier's mass is the harmonic mean over directions.", "The distance to the next band is the least at one k-point, among the states within 0.1 eV of the edge.", "Spin–orbit coupling on its heavy atoms can change the masses markedly.", "The remaining notes are on the crystal's structure and ground state.", "The gap in r²SCAN+rVV10 is typically 20 to 30% too narrow, by our tests."], "values": {"electron_mass_mₑ": 0.53, "electron_masses_by_direction_mₑ": {"in the ab plane": 0.43, "along c": 1.0}, "electron_density_of_states_mass_mₑ": 0.54, "effective_density_of_conduction_states_at_300_K_per_cm3": 9.9e+18, "conduction_bottom_at": "Γ", "distance_to_the_next_conduction_band_eV": 0.04, "hole_mass_mₑ": 0.95, "hole_masses_by_direction_mₑ": {"in the ab plane": 0.67, "along c": 5.6}, "hole_density_of_states_mass_mₑ": 2.5, "effective_density_of_valence_states_at_300_K_per_cm3": 1e+20, "valence_top_at": "L", "distance_to_the_next_valence_band_eV": 1.14}, "structure": {"cell": {"a": 5.289, "c": 9.19}, "sites": [["Rb", "1a", 0, 0, 0], ["As", "4h", "1/3", "2/3", 0.2884], ["O", "6i", 0.5, 0, 0.1826], ["I", "1b", 0, 0, 0.5]], "relaxed_in": "r²SCAN+rVV10", "starting_structure": "a calculated one, made by putting other elements into a structure from the Materials Project or the Crystallography Open Database and relaxing it with the learned potential PET-OMat"}, "ground_state": {"method": "r²SCAN+rVV10", "program": "dft", "energy_above_hull_meV_per_atom": 0, "magnetic_order": "none"}, "run_times": {"this_property": ["r²SCAN+rVV10 single point with band energies (12 atoms, 75 k-points, bands at 30 k-points): 22 s on 4 vCPUs (Intel Xeon).", "r²SCAN+rVV10 single point with band energies, 4 runs (12 atoms, 75 k-points): from 5 s (bands at 148 k-points) to 12 s (bands at 320 k-points) on 16 vCPUs, summing to 31 s.", "BoltzTraP2, band interpolation and Boltzmann transport (12 atoms, 4 bands, 296 irreducible k-points): 6 s on 4 vCPUs (AMD EPYC).", "Together these used 10 vCPU-minutes."]}}